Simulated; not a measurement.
{"formula": "Sr4ZrTi3O12", "space_group": "P4/mmm", "property": "orbital make-up of the electronic states", "method": {"name": "r²SCAN, with Löwdin's projections of the states", "program": "our DFT code", "known_error": "In our tests on 61 crystals, our DFT code and VASP agreed within 0.05 eV on a centre and 1 point on a share nine times in ten, but another choice of orbitals often changes a share by 10 to 60% of itself, and typically moves a centre by 0.1 eV, or by 0.3 for an early metal's d and 0.7 for a metal's p."}, "notes": ["Our DFT code projects the states on free atoms' orbitals, made orthogonal by Löwdin's method, and our own script averages over energy, so counts and shares are approximate.", "A shell's centre is the mean energy of the middle 80% of its filled states, over all its element's atoms, and its marks are the means around their 10% and 90% points. Its count includes its share of the bonds, so a formally empty shell has one too.", "What a shell has below the lowest energy that is counted, as in the 2s bands of N, O and F, is left out, so its count can be short.", "Energies are from the valence-band top, and states are counted down to −12 eV. A shell may have gaps between its marks, so its centre is a mean and needn't be a level. Weight in a distant band can pull a mark far out, and the centre too.", "The shares of the highest filled and the lowest empty state are means over any states that are degenerate with them. Those within 0.3 eV can differ, since a flatter band nearby can outweigh that state.", "The rest of the states lies in shells that aren't named, such as most elements' outer s, or in no orbital, as between the atoms. Most metals' empty p shells aren't projected on, so their neighbours' counts and shares take in part of that weight.", "The empty d shell of Sr is projected on for the shares, and not for the counts.", "The d shell of Sr is wide enough to take in part of the neighbours' states, so its weight in the filled states can be too high.", "The remaining notes are on the crystal's structure and ground state.", "The gap in r²SCAN is typically 20 to 30% too narrow, by our tests."], "caution": "The crystal's structure or ground state is in some doubt; see the notes after the results.", "values": {"filled_shells": {"Zr 4d": {"electrons_per_atom": 1.8, "centre_eV": -3.33, "lower_mark_eV": -4.3, "upper_mark_eV": -1.9}, "Ti 3d": {"electrons_per_atom": 2.0, "centre_eV": -3.27, "lower_mark_eV": -4.2, "upper_mark_eV": -1.7}, "O 2p": {"electrons_per_atom": 5.1, "centre_eV": -2.18, "lower_mark_eV": -3.9, "upper_mark_eV": -0.6}}, "shares_within_0.3_eV_of_the_valence_band_top_percent": {"O 2p": 97, "Sr 4d": 2, "the rest": 1}, "shares_within_0.3_eV_of_the_conduction_band_bottom_percent": {"Ti 3d": 93, "O 2p": 3, "Sr 4d": 3, "Zr 4d": 1}, "shares_of_the_highest_filled_state_percent": {"O 2p": 99, "the rest": 1}, "shares_of_the_lowest_empty_state_percent": {"Ti 3d": 96, "Sr 4d": 4}}, "structure": {"cell": {"a": 3.984, "c": 15.821}, "sites": [["Sr", "2g", 0, 0, 0.1355], ["Sr", "2g", 0, 0, 0.3783], ["Zr", "1c", 0.5, 0.5, 0], ["Ti", "1d", 0.5, 0.5, 0.5], ["Ti", "2h", 0.5, 0.5, 0.2552], ["O", "2e", 0, 0.5, 0.5], ["O", "2f", 0, 0.5, 0], ["O", "2h", 0.5, 0.5, 0.134], ["O", "2h", 0.5, 0.5, 0.3779], ["O", "4i", 0, 0.5, 0.2555]], "relaxed_in": "r²SCAN", "starting_structure": "a calculated one from the Materials Project"}, "ground_state": {"method": "r²SCAN", "program": "our DFT code", "energy_above_hull_meV_per_atom": 34, "magnetic_order": "none"}, "notes_on_the_results": {"notes": ["The remaining notes are on the crystal's structure and ground state.", "Another structure of this formula, one from the Materials Project in space group Pmmm, lies 8 meV per atom below the crystal."]}, "run_times": {"this_property": ["Our DFT code, r²SCAN single point with density of states, 2 runs (20 atoms, 147 k-points, 784-point k-mesh for the density of states): 24 to 27 s each on 16 vCPUs (AMD EPYC).", "Of these, the runs added for the analysis of the shells (methods run: r²SCAN) used 6.4 vCPU-minutes.", "Of these, the runs added for the analysis of the band edges (methods run: r²SCAN) used 7.2 vCPU-minutes.", "A calculation may also rest on runs that weren't added for it."]}}